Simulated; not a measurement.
{"formula": "Ra2SrPuO6", "space_group": "P2_1/c", "property": "band gap", "method": {"name": "HSE06, without phonons or spin–orbit coupling", "program": "dft", "known_error": "We have no test on such magnets, and in our tests on four magnetic dioxides of actinides HSE06 missed the measured gap by 0.3 eV on average."}, "notes": ["Whether the gap is direct is judged in the zone of the magnetic cell, which is twice as large as the crystal's primitive cell and folds its bands.", "Spin–orbit coupling, which is left out, splits a partly filled f shell, and may change this gap markedly.", "The remaining notes are on the crystal's structure and ground state.", "Nearly all the compounds of Ra from which the hull is built are copies of like elements' compounds, so a missing competing phase is likelier than usual.", "A partly filled 5f shell has several states in r²SCAN, and a calculation can end in one that is up to 0.1 eV per atom above the lowest, with another gap and another ranking of the magnetic orders.", "r²SCAN puts the filled 5f levels of plutonium too high and the empty ones too low, so the real gap may be much wider than r²SCAN's, as it was by 1.5 to 2 eV in our tests of three dioxides.", "r²SCAN can choose the wrong magnetic order, or give one to a crystal that really has none."], "caution": "The crystal's structure or ground state is in some doubt; see the notes after the results.", "structure": {"cell": {"a": 6.349, "b": 6.28, "c": 10.877, "beta": 125.11}, "sites": [["Ra", "4e", 0.2544, 0.0158, 0.7509], ["Sr", "2a", 0, 0, 0], ["Pu", "2d", 0.5, 0, 0.5], ["O", "4e", 0.205, 0.0119, 0.2724], ["O", "4e", 0.2855, 0.7079, 0.0331], ["O", "4e", 0.3309, 0.2489, 0.0373]], "relaxed_in": "r²SCAN", "starting_structure": "a guess, made by putting other elements into another crystal's structure, with its cell estimated from like compounds, by learned potentials and a fit to DFT's volumes"}, "values": {"band_gap_eV": 2.83, "gap_type": "indirect, but nearly direct", "least_direct_gap_eV": 2.85, "band_gap_with_spin_orbit_eV": null}, "ground_state": {"method": "r²SCAN", "program": "dft", "energy_above_hull_meV_per_atom": 0, "band_gap_eV": 0.9, "band_gap_with_spin_orbit_eV": 1.41, "magnetic_order": "antiferromagnetic"}, "notes_on_the_results": {"notes": ["HSE06 with spin–orbit coupling isn't set up here for magnets. The change that the coupling makes in r²SCAN would leave a gap of 3.33 eV, but what it does to this partly filled shell there needn't hold in HSE06.", "The remaining notes are on the crystal's structure and ground state.", "The ground state's moments on plutonium are the spins alone, without the orbital moments that spin–orbit coupling brings. The real moments on plutonium, and their order, may be quite different, or they may vanish.", "The ground state's band edges weren't searched for again with spin–orbit coupling, so its gap with that may be too wide.", "In a run with spin–orbit coupling, the spin density nearly cancels within each atom and over the cell, but it doesn't vanish. The magnetic orders were compared without the coupling, which can change which is lowest.", "A run with spin–orbit coupling can settle in several states, so it was started both afresh and from the saved density of a run without the coupling. A further start, from very small moments on Pu, ended 25 meV per Pu atom below the lower of those, which had a gap of 0.80 eV. So that further start gives the values with the coupling. In the state that is given, Pu's spin density nearly cancels within the atom, so its moment may exist only without the coupling. These starts can't rule out a still lower state. Each run that read the density was on the DFT code, and its time includes a repeat of the run that saved it."]}, "run_times": {"this_property": ["HSE06 single point with band energies, 2 runs (40 atoms, 9 k-points, bands at 2 k-points, spin-polarised): 28 min each on 32 vCPUs (Intel Xeon).", "PBEsol+U single point, 2 runs (40 atoms, 9 k-points, spin-polarised): 64 to 87 s each on 4 vCPUs (Intel Xeon).", "PBEsol+U search for the lowest filling of the orbitals (40 atoms, 9 k-points, spin-polarised, light settings): 3.7 min on 16 vCPUs (Intel Xeon).", "Together these used 31 vCPU-hours."]}}